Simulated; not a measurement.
{"formula": "Mg2ZnN2", "space_group": "C2/m", "property": "refractive index and optical absorption", "method": {"name": "r²SCAN by independent particles, moved to HSE06's gap, without excitons, local fields, phonons or spin–orbit coupling", "program": "dft", "known_error": "In our tests on 54 crystals with direct gaps over 1.2 eV, it missed the refractive index measured below the gap by 3% on average, while Abbe numbers were about a quarter too high, and absorption near the edge was often only half the measured."}, "notes": ["The onsets share the error of HSE06's gap. In our tests on 150 semiconductors to which it gave 1 to 4 eV, HSE06 missed the measured gap by 0.3 eV on average, and was up to about 1 eV too narrow in ionic ones."], "caution": "Some of these results are doubtful; see the notes after them.", "structure": {"cell": {"a": 11.135, "b": 3.872, "c": 7.379, "beta": 123.53}, "sites": [["Mg", "4i", 0.0535, 0, 0.2299], ["Mg", "4i", 0.3368, 0, 0.999], ["Zn", "4i", 0.3595, 0, 0.3826], ["N", "4i", 0.18, 0, 0.0995], ["N", "4i", 0.476, 0, 0.6911]], "relaxed_in": "r²SCAN", "starting_structure": "a calculated one from the Alexandria database"}, "values": {"refractive_index_at_long_wavelengths": 2.23, "electronic_permittivity": 4.96, "refractive_index_at_589_nm": 2.38, "refractive_index_at_589_nm_by_polarisation": {"along b": 2.19, "at 26° from a": 2.36, "at 60° from c": 2.57}, "birefringence_at_long_wavelengths": 0.295, "birefringence_at_589_nm": 0.379, "abbe_number": null, "onset_of_direct_absorption_at_1_per_μm_eV": 1.76, "onset_above_band_gap_eV": 0.06, "onset_of_direct_absorption_at_10_per_μm_eV": 3.33, "direct_absorption_at_589_nm_per_μm": 2.3, "efficiency_of_an_ideal_solar_cell_0.5_μm_thick_by_direct_absorption_percent": 25.0}, "ground_state": {"method": "r²SCAN", "program": "dft", "energy_above_hull_meV_per_atom": 67, "magnetic_order": "none"}, "notes_on_the_results": {"notes": ["Every transition is moved up by 0.64 eV, which makes the least direct gap 1.71 eV, as in HSE06. That is also its band gap.", "The transition across r²SCAN's least direct gap, at Γ, is allowed: its Kane energy 2|p|²/m is 1.48 eV, as a mean over polarisations.", "Some polarisation reaches 1 per μm at 1.71 eV, and at 2.79 eV all of them do, a spread of 1.08 eV. The first polarisation lies at 7° from a and the last along b, 90° apart.", "Up to 9 eV, the mean ε₂, smoothed, has peaks of 2.3 at 3.6 eV, 6.0 at 5.4 eV and 5.3 at 7.2 eV.", "Light of 589 nm lies above the direct gap, so the index there is the real part of a complex one, which we haven't tested and which can change fast with the wavelength. The mean index rises by 0.0361 from 656 to 486 nm, for an Abbe number of 38.1, which doesn't count, since the crystal absorbs at or near those wavelengths.", "Sunlight (AM1.5G) offers 22.3 mA/cm² above the band gap of 1.71 eV, of which a film 500 nm thick on a mirror, with no reflection at its front, absorbs 19.3. With only the radiative loss of a perfect absorber with that gap, a film's efficiency would be 25.0%.", "The remaining notes are on the crystal's structure and ground state.", "The crystal lies 67 meV per atom above another structure of this formula, one from our own calculations in space group I4/mmm.", "At its size, the gap in r²SCAN is typically 20 to 40% too narrow, by our tests, and can be under half the real one."]}, "run_times": {"this_property": ["HSE06 single point with band energies (10 atoms, 135 k-points, bands at 6 k-points): 32 s on 16 vCPUs (AMD EPYC).", "r²SCAN single point with independent-particle optics, 2 runs (10 atoms, 135 k-points): 11 s (1 k-point for the optics, 14 empty bands) and 3.5 min (30 empty bands) on 4 vCPUs (AMD EPYC).", "Together these used 23 vCPU-minutes."]}}